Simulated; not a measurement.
{"formula": "Ni3Rh2", "space_group": "Immm", "property": "orbital make-up of the electronic states", "method": {"name": "r²SCAN, with Löwdin's projections of the states", "program": "our DFT code", "known_error": "In our tests on 61 crystals, our DFT code and VASP agreed within 0.05 eV on a centre and 1 point on a share nine times in ten, but another choice of orbitals often changes a share by 10 to 60% of itself, and typically moves a centre by 0.1 eV, or by 0.3 for an early metal's d and 0.7 for a metal's p."}, "notes": ["Our DFT code projects the states on free atoms' orbitals, made orthogonal by Löwdin's method, and our own script averages over energy, so counts and shares are approximate.", "A shell's centre is the mean energy of the middle 80% of its filled states, over all its element's atoms, and its marks are the means around their 10% and 90% points. Its count includes its share of the bonds, so a formally empty shell has one too.", "Energies are from the Fermi level, and states are counted down to −12 eV. A shell may have gaps between its marks, so its centre is a mean and needn't be a level. Weight in a distant band can pull a mark far out, and the centre too.", "Densities of states are of both spins, and are converged to about 5%, except beside narrow peaks and in dips. Those at the Fermi level are averaged over about 0.1 eV, so beside a steep edge they take in its tail.", "The rest of the states lies in shells that aren't named, such as most elements' outer s, or in no orbital, as between the atoms. Most metals' empty p shells aren't projected on, so their neighbours' counts and shares take in part of that weight.", "The remaining notes are on the crystal's structure and ground state.", "r²SCAN can give a metal moments that are too large, or that the real one lacks, and can choose the wrong order."], "caution": "The crystal's structure or ground state is in some doubt; see the notes after the results.", "structure": {"cell": {"a": 2.602, "b": 3.61, "c": 12.872}, "sites": [["Ni", "2a", 0, 0, 0], ["Ni", "4i", 0, 0, 0.2006], ["Rh", "4i", 0, 0, 0.3968]], "relaxed_in": "r²SCAN", "starting_structure": "a calculated one from the Alexandria database"}, "values": {"filled_shells": {"Ni 3d": {"electrons_per_atom": 8.7, "centre_eV": -2.3, "lower_mark_eV": -4.4, "upper_mark_eV": -0.7}, "Rh 4d": {"electrons_per_atom": 8.3, "centre_eV": -3.09, "lower_mark_eV": -5.3, "upper_mark_eV": -0.7}}, "states_at_the_fermi_level_per_eV_per_atom": 0.95, "mean_states_per_eV_per_atom_in_ranges_from_the_fermi_level": {"−1.5 to 0 eV": 1.63, "−0.3 to 0 eV": 0.84, "0 to 0.3 eV": 1.11, "0 to 1.5 eV": 0.81}, "shares_at_the_fermi_level_percent": {"Ni 3d": 57, "Rh 4d": 36, "the rest": 7}, "states_at_the_fermi_level_per_eV_per_atom_of_its_element": {"Ni 3d": 0.91, "Rh 4d": 0.85}}, "ground_state": {"method": "r²SCAN", "program": "our DFT code", "energy_above_hull_meV_per_atom": 18, "magnetic_order": "ferromagnetic"}, "notes_on_the_results": {"notes": ["Within 1.5 eV of the Fermi level the density of states, per eV and atom and averaged over about 0.1 eV, is highest (2.17) at the lower end of that range. Within 1.5 eV of the Fermi level it is lowest (0.31) at the upper end of that range.", "The remaining notes are on the crystal's structure and ground state.", "The ground state leaves out spin–orbit coupling, which is strong on Rh, and can change or remove the moments, and with them the order and any gap."]}, "run_times": {"this_property": ["Our DFT code, r²SCAN single point with density of states (5 atoms, 14×14×14 k-mesh, 26×26×26 k-mesh for the density of states, spin-polarised): 85 s on 16 vCPUs (AMD EPYC)."]}}